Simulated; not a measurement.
{"formula": "HgSb4S8", "space_group": "C2/c", "property": "relaxed structure and formation energy", "method": {"name": "r²SCAN+rVV10", "program": "dft", "known_error": "On layered crystals in our tests, it missed measured formation enthalpies by 0.08 eV per atom and volumes by 1.9% on average. Its competing phases and elements may have used any of our builds. Put on one zero, their energies agreed within 0.13 meV per atom in nine of ten, but about one magnetic run in fifty ended in another state."}, "notes": ["The values with spin–orbit coupling rest on a further run, with no atom moved. All the others leave it out.", "The hull is built from a list of measured and predicted phases of these elements, in the same method. Most of those were relaxed by a learned potential and then loosely by DFT, which in a few left the potential's cell as it was.", "A label such as Hg1 counts that element's sites, in the structure's order.", "Our list of phases has no other structure of this formula, so none was compared.", "The gap in r²SCAN+rVV10 is typically 20 to 30% too narrow, by our tests."], "values": {"formation_energy_eV_per_atom": -0.293, "energy_above_hull_meV_per_atom": 0, "cohesive_energy_eV_per_atom": 3.1, "band_gap_eV": 1.3, "gap_is_direct": false, "least_direct_gap_eV": 1.41, "density_g_per_cm3": 5.0, "volume_Å3_per_atom": 24.09, "magnetic_order": "none", "formation_energy_with_spin_orbit_eV_per_atom": -0.287, "band_gap_with_spin_orbit_eV": 1.27, "least_direct_gap_with_spin_orbit_eV": 1.37, "dimensions_of_bonding": 2, "is_polar": false, "nearest_neighbours_Å": {"S–S": 2.08, "Hg–S": 2.35, "Sb–S": 2.47}, "neighbours": {"Hg1 and Hg2": "2 S at 2.35 Å (180° apart) [4 more S at 3.32 to 3.34 Å]", "Sb1, Sb2, Sb3 and Sb4": "5 S at 2.47 to 2.88 Å [more S from 3.34 Å]", "S1, S2 and S6": "3 Sb at 2.47 to 2.82 Å", "S3 and S4": "1 Hg at 2.35 Å and 2 Sb at 2.71 to 2.82 Å", "S5": "3 Sb (1 at 2.48, 1 at 2.64 and 1 at 2.80 Å)", "S7 and S8": "1 S at 2.08 Å and 2 Sb at 2.69 to 2.88 Å"}, "shortest_distances_of_other_pairs_Å": {"Sb–Sb": 3.74, "Hg–Hg": 3.93}, "lowest_mixture_of_other_formulas": [{"formula": "Sb2S3", "space_group": "Pnma", "share_of_atoms": 0.769, "formation_energy_eV_per_atom": -0.319, "structure_is_from": "the Materials Project"}, {"formula": "HgS", "space_group": "P3_221", "share_of_atoms": 0.154, "formation_energy_eV_per_atom": -0.242, "structure_is_from": "the Materials Project"}, {"formula": "S", "share_of_atoms": 0.077}], "energy_above_that_mixture_meV_per_atom": -11}, "measured": ["Measured at an unlisted temperature: a = 21.426 Å, b = 3.995 Å, c = 30.154 Å and β = 104.26° (Borisov et al., Crystallography Reports 55, 224, 2010; COD 9017849). The relaxed volume is 0.2% larger. In the measured cell, the relaxed fractional coordinates put every atom within 0.23 Å of its measured place.", "Measured: band gap 1.68 eV.", "Measured: band gap 1.68 eV (powder, diffuse reflectance absorption edge).", "Measured: band gap 1.6 eV (295 K, p-type).", "Measured: density 4.88 g/cm³ (livingstonite, synthetic).", "Measured: density 5 g/cm³ (livingstonite).", "Measured: density 4.81 g/cm³ (livingstonite).", "Measured: volume 24.64 Å³/atom (diffraction).", "Measured: volume 24.23 Å³/atom (diffraction)."], "structure": {"cell": {"a": 21.714, "b": 3.926, "c": 30.305, "beta": 104.1}, "sites": [["Hg", "4a", 0, 0, 0], ["Hg", "4e", 0, 0.5022, 0.25], ["Sb", "8f", 0.0745, 0.0202, 0.8693], ["Sb", "8f", 0.0746, 0.4828, 0.1193], ["Sb", "8f", 0.2142, 0.4727, 0.0423], ["Sb", "8f", 0.2142, 0.0449, 0.7921], ["S", "8f", 0.0387, 0.0023, 0.672], ["S", "8f", 0.0387, 0.4982, 0.4221], ["S", "8f", 0.0924, -0.0022, 0.5596], ["S", "8f", 0.0923, 0.4999, 0.3096], ["S", "8f", 0.1822, 0.4846, 0.2286], ["S", "8f", 0.1823, 0.0059, 0.9787], ["S", "8f", 0.2225, 0.0103, 0.6486], ["S", "8f", 0.2224, 0.4933, 0.8986]], "relaxed_in": "r²SCAN+rVV10", "before_relaxation": {"source": "a measured one from the Crystallography Open Database", "space_group": "C2/c", "cell": {"a": 21.426, "b": 3.995, "c": 30.154, "beta": 104.26}, "sites": [["Hg", "4a", 0, 0, 0], ["Hg", "4e", 0, 0.4966, 0.25], ["Sb", "8f", 0.0747, 0.062, 0.8695], ["Sb", "8f", 0.0751, 0.4411, 0.1194], ["Sb", "8f", 0.2133, 0.435, 0.0423], ["Sb", "8f", 0.2137, 0.1015, 0.7917], ["S", "8f", 0.0394, 0.0128, 0.6727], ["S", "8f", 0.0387, 0.4879, 0.4226], ["S", "8f", 0.0936, 0.0013, 0.5595], ["S", "8f", 0.0937, 0.4915, 0.3101], ["S", "8f", 0.1814, 0.4673, 0.2278], ["S", "8f", 0.1817, 0.0138, 0.978], ["S", "8f", 0.2224, 0.0226, 0.6487], ["S", "8f", 0.2219, 0.4866, 0.8986]]}}, "notes_on_the_results": {"notes": ["DFT reaches this structure both by itself and after a learned potential has taken the relaxation's first steps. No distortion of lower symmetry was looked for, except any that an order of spins or orbitals brings, so the crystal may be unstable against one.", "Through its 5 S, each Sb shares edges with 4 Sb. That count leaves out Hg.", "The strongest bonds, judged by their lengths, form layers, and the shortest contact between those is Sb–S at 3.34 Å.", "The formation energy is relative to solid Hg, rhombohedral Sb and orthorhombic S₈.", "The relaxed crystal is itself among the listed phases, one from the Materials Project, and the Materials Project or the COD lists a sample in its space group.", "No moments survive from a start with parallel spins.", "The band gap is indirect, from a point near k = (0.13, 0.22, 0.03) to a point near k = (0.42, 0, −0.36). The least direct gap lies at a point near k = (0.15, 0, −0.15). Here k is in the reciprocal axes of the conventional cell."]}, "run_times": {"relaxation_and_ground_state": ["The learned potential PET-MAD, first guess at the structure, which DFT may not use (52 atoms): 16 s on 4 vCPUs (Intel Xeon).", "r²SCAN+rVV10 single point, 3 runs (52 atoms, 12 k-points): from 10 s to 29 s (spin-polarised) on 16 vCPUs, summing to 62 s.", "r²SCAN+rVV10 relaxation, 3 runs (52 atoms): from 35 s (40 k-points, 2 steps) to 72 s (12 k-points, 13 steps) on 16 vCPUs, summing to 2.6 min.", "r²SCAN+rVV10 single point with band energies, 5 runs (52 atoms, 12 k-points): from 15 s (bands at 10 k-points) to 77 s (bands at 59 k-points) on 16 vCPUs, summing to 3.7 min.", "r²SCAN+rVV10+SOC single point with band energies (52 atoms, 12 k-points, bands at 13 k-points): 70 s on 16 vCPUs (AMD EPYC).", "Together these used 2.3 vCPU-hours."]}}